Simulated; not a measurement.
{"formula": "ScTi2N", "space_group": "Cmmm", "property": "magnetic ground state among collinear orders", "method": {"name": "r²SCAN", "program": "dft", "known_error": "On metals with no moment on V to Ni or in an f shell in our tests, it told rightly whether a magnet has a net moment or is an antiferromagnet in 4 of 7, gave moments to 7 of 18 that have no magnetic order, and made weak magnets' moments several times too large. Its competing phases and elements may have used one too. Put on one zero, their energies agreed within 0.13 meV per atom in nine of ten, but about one magnetic run in fifty ended in another state."}, "structure": {"cell": {"a": 4.588, "b": 8.675, "c": 3.039}, "sites": [["Sc", "2a", 0, 0, 0], ["Ti", "4j", 0, 0.3415, 0.5], ["N", "2b", 0.5, 0, 0]], "relaxed_in": "r²SCAN", "starting_structure": "a calculated one from the Alexandria database"}, "values": {"magnetic_order": "none", "kind_of_order_is_decided_in_this_method": true, "net_moment_μB_per_formula_unit": 0.0}, "ground_state": {"method": "r²SCAN", "program": "dft", "energy_above_hull_meV_per_atom": 77}, "notes_on_the_results": {"notes": ["No lower state came from starting with parallel or opposed spins."]}}